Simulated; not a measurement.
{"fragment": "CH3CH2CH2C", "formula": "C4H7", "face": "IrAl(110)", "about": "Part of a network of reactions for the thermal atomic layer deposition of IrAl on itself. The slab was cut from the crystal at rev-vdW-DF2's lattice (a = 3.006 Å), and is 6.5 Å thick, with its lowest 50% of atoms held and Al and Ir outermost. In rev-vdW-DF2 it had the lowest surface energy, by only 1 to 3%, of 8 endings of 5 low-index faces that aren't polar, each in its smallest cell, at chemical potentials midway between those of the film's equilibria with its two neighbouring solids. In rev-vdW-DF2's tests of this slab with Cl, CO and an adatom, a finer k-mesh than the energies' moved an energy of adsorption by up to 0.04 eV (2.2%), a wider cell (where the site was the same) by 0.02 eV (1.0%), and more held layers by 0.08 eV (4.1%), where the percentages are of those energies' mean size.", "method": "Plane-wave PAW DFT. rev-vdW-DF2 made the structures and vibrations, from starts that learned potentials proposed, and r²SCAN+rVV10, optB88-vdW and RPBE are single points on those structures. optB88-vdW is close kin to rev-vdW-DF2, so their agreement shows little, and RPBE has no dispersion, so it binds large fragments too weakly. A star marks what is adsorbed. Each fragment is alone in its cell on a clean face, where a film that grows is crowded and rough. Energies are electronic, with no zero-point energy unless they say so. The slab is Al32Ir32, with its lowest 32 atoms held, in a cell of 1.02 nm² by 25 Å, with a dipole correction. Its k-mesh is 2×2 shifted for structures and 3×3 for energies, which are extrapolated from a Gaussian smearing of 0.2 eV. Each energy had a search for lower electronic states. rev-vdW-DF2's also tested for a magnet, and the other methods have spin only where it found one. Free molecules and solids were relaxed in rev-vdW-DF2 too, in cells and meshes of their own, and each method has one cutoff for them and the slab. Atoms count as bonded within 1.22 times the sum of their covalent radii plus 0.1 Å, and hollows of different stacking aren't told apart. Wavenumbers are with the slab held still, so by the reduced mass the stretch of a bond to one of its atoms is too low, by up to about half where that atom is much the lighter.", "search": "The learned potential PET-MAD relaxed 112 starts, which were made by docking it at random sites. It then tried 64 changes to the lowest. Another learned potential relaxed 144 more starts. DFT relaxed 5 of the proposed structures.", "known_errors": ["Against 9 binding energies of H, O and small molecules on Ru, Rh and Ir, derived from measurements, the mean absolute error was 0.33 eV (29% of the mean size) in rev-vdW-DF2, 0.49 (43%) in r²SCAN+rVV10, 0.33 (29%) in optB88-vdW and 0.29 (25%) in RPBE. In rev-vdW-DF2, all of them were too strong. RPBE's error is mostly that of NH₃ and two alkanes, which it binds too weakly or not at all. In rev-vdW-DF2, 7 differences between them of over 0.2 eV (0.61 on average) were 25% off, and 100% had the right sign. So rev-vdW-DF2 missed our pass mark (0.2 eV and 25%, with differences under 50% off and 85% right in sign). Trends between faces are barely tested. No measured case had a halogen, a precursor or a large ligand, or was on Mo or a compound.", "A random 75 early fragments were searched again, about three times as hard and from another seed. In rev-vdW-DF2 that found a state over 0.1 eV lower (3% of a mean formation energy) in 6 of them, by at most 0.8 eV. The larger ones among them had had about 50 to 65 starts on PET-MAD, where later ones have 112."], "first_starts_that_became_something_else_on_PET-MAD": {"CH3CH2CHC* + H*": 4, "CH3CH2CCH* + H*": 2}, "formation_energy_eV": {"reaction": "4 CH4(g) → CH3CH2CH2C* + 4.5 H2(g)", "rev-vdW-DF2": 2.76, "r²SCAN+rVV10": 3.03, "optB88-vdW": 2.82, "RPBE": 3.86, "range": "1.10 eV, 35% of their mean size (0.27 eV without RPBE)", "signs": "agree"}, "in_rev-vdW-DF2": {"bonded": "C to 2 Ir", "bonds_to_the_slab_Å": {"C1–Ir(s)": [1.98, 1.98]}, "own_bonds_Å": {"C1–C2": 1.49, "C2–C5": 1.54, "C5–C8": 1.53}, "bader_charge_e": -0.33, "bader_charges_e": {"C1": -0.47, "C2": 0.04, "C5": 0.06, "C8": 0.02}, "work_function_eV": {"clean": 5.22, "with_it": 4.6}, "d_band_centre_of_the_bonded_atoms_when_clean_eV": -1.69, "largest_move_of_a_slab_atom_Å": 0.18, "wavenumbers_cm-1": "20 38 99 115 194 263 279 363 422 576 749 790 864 1003 1021 1062 1115 1173 1229 1296 1319 1358 1366 1426 1442 1446 2862 2921 2925 2936 2965 2988 3008", "poses_and_their_eV_above_it_on_the_structures_mesh": [["C to 2 Ir", 0.0], ["C to 2 Ir", 0.02]], "structure_Å": "C1 0.00 0.00 1.30; C2 -0.11 0.10 2.78; H3 -0.93 0.82 2.95; H4 0.80 0.59 3.18; C5 -0.40 -1.21 3.53; H6 -0.77 -0.95 4.54; H7 -1.22 -1.74 3.02; C8 0.83 -2.11 3.66; H9 1.65 -1.60 4.18; H10 1.21 -2.42 2.67; H11 0.59 -3.03 4.21; Ir(s) 0.85 1.12 -0.09; Ir(s) -0.77 -1.17 -0.10"}, "run_times": ["a search for a fragment's poses with the learned potential PET-MAD (75 atoms): 479 s on 16 vCPUs (Intel Xeon).", "relaxations with a learned potential, and not DFT (75 atoms): 23 s on one shared H100.", "rev-vdW-DF2 relaxation of a slab, 6 runs (64 to 75 atoms): 18 to 407 s each on 16 vCPUs (AMD EPYC).", "rev-vdW-DF2 single point on a slab, with a search for lower electronic states, 3 runs (64 to 75 atoms): 13 to 217 s each on 16 vCPUs (AMD EPYC).", "r²SCAN+rVV10 single point on a slab, with a search for lower electronic states, 2 runs (64 to 75 atoms): 79 to 200 s each on 16 vCPUs (AMD EPYC, Intel Xeon).", "optB88-vdW single point on a slab, with a search for lower electronic states, 2 runs (64 to 75 atoms): 30 to 46 s each on 16 vCPUs (AMD EPYC).", "RPBE single point on a slab, with a search for lower electronic states, 2 runs (64 to 75 atoms): 19 to 51 s each on 16 vCPUs (AMD EPYC, Intel Xeon).", "rev-vdW-DF2 force constants of an adsorbate by finite differences in the DFT code, 2 runs (75 atoms): 315 to 383 s each on 16 vCPUs (AMD EPYC)."]}